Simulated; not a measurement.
{"formula": "Ru2ZnSn", "space_group": "Fm-3m", "property": "relaxed structure and formation energy", "method": {"name": "r²SCAN", "program": "our DFT code", "known_error": "On alloys and other crystals with few anions or none in our tests, it missed measured formation enthalpies by 0.05 eV per atom and volumes by 1.5% on average. Its competing phases and elements may have used any of our builds. Put on one zero, their energies agreed within 0.13 meV per atom in nine of ten, but about one magnetic run in fifty ended in another state."}, "notes": ["A learned potential took the relaxation's first steps, and DFT finished it. No distortion of lower symmetry was looked for, except any that an order of spins or orbitals brings, so the crystal may be unstable against one.", "The values with spin–orbit coupling rest on a further run, with no atom moved and the spins started along c. All the others leave it out.", "The hull is built from a list of measured and predicted phases of these elements, in the same method. Most of those were relaxed by a learned potential and then loosely by DFT, which in a few left the potential's cell as it was.", "In our tests the cohesive energies of 22 transition metals missed by 0.4 eV per atom on average, and a compound carries its elements' errors in proportion.", "The states at the Fermi level are averaged over about 0.1 eV.", "The formation energy is relative to hcp Ru, hcp Zn and grey Sn.", "Our list of phases has no other structure of this formula, so none was compared.", "r²SCAN puts grey tin, the reference for Sn, about 0.1 eV per atom too far below white tin, the metal (against the real difference in Mehl et al., arXiv:2010.07168). So a metal's formation energy can be about 0.1 eV too high for each Sn atom, as our fit to measured intermetallics also finds, with a wide scatter. That changes its energy above the hull only where elemental Sn is a competing phase."], "caution": "Some of these results are doubtful; see the notes after them.", "values": {"formation_energy_eV_per_atom": -0.056, "energy_above_hull_meV_per_atom": 74, "cohesive_energy_eV_per_atom": 4.39, "band_gap_eV": 0.0, "states_at_fermi_level_per_eV_per_atom": 0.86, "unenhanced_sommerfeld_coefficient_mJ_per_K2_per_mol_of_atoms": 2.02, "density_g_per_cm3": 10.75, "volume_Å3_per_atom": 14.91, "magnetic_order": "ferromagnetic", "kind_of_order_is_decided_in_this_method": false, "net_moment_μB_per_formula_unit": 0.43, "formation_energy_with_spin_orbit_eV_per_atom": -0.054, "band_gap_with_spin_orbit_eV": 0.0, "states_at_fermi_level_with_spin_orbit_per_eV_per_atom": 0.86, "dimensions_of_bonding": 3, "is_polar": false, "nearest_neighbours_Å": {"Ru–Sn": 2.69, "Ru–Zn": 2.69}, "neighbours": {"Ru": "4 Zn at 2.69 Å, 4 Sn at 2.69 Å and 6 Ru at 3.10 Å", "Zn": "8 Ru at 2.69 Å and 6 Sn at 3.10 Å", "Sn": "8 Ru at 2.69 Å and 6 Zn at 3.10 Å"}, "lowest_mixture_of_other_formulas": [{"formula": "Ru2Zn3Sn2", "space_group": "Pnma", "share_of_atoms": 0.583, "formation_energy_eV_per_atom": -0.186, "structure_is_from": "the Materials Project"}, {"formula": "Ru", "share_of_atoms": 0.278}, {"formula": "Ru2Sn3", "space_group": "P-4c2", "share_of_atoms": 0.139, "formation_energy_eV_per_atom": -0.151, "structure_is_from": "the Materials Project"}], "energy_above_that_mixture_meV_per_atom": 74}, "structure": {"cell": {"a": 6.202}, "sites": [["Ru", "8c", 0.25, 0.25, 0.25], ["Zn", "4a", 0, 0, 0], ["Sn", "4b", 0.5, 0.5, 0.5]], "relaxed_in": "r²SCAN", "before_relaxation": {"source": "a calculated one from the Alexandria database", "space_group": "Fm-3m", "cell": {"a": 6.261}, "sites": [["Ru", "8c", 0.25, 0.25, 0.25], ["Zn", "4a", 0, 0, 0], ["Sn", "4b", 0.5, 0.5, 0.5]]}}, "repeats": [{"of": "relaxation and ground state", "report": ["VASP relaxed Ru₂ZnSn again in r²SCAN, from our DFT code's structure but with its own starting spins, with VASP's own PAW files and energies of the elements. Our DFT code's values are in brackets.", "It has space group Fm-3m, with a = 6.205 Å (6.202 Å).", "Formation energy: −0.050 eV per atom (−0.056).", "Volume: 14.93 Å³ per atom (14.91).", "Gap: 0.00 eV (0.00).", "Net moment: 0.38 μB per formula unit (0.43).", "Largest site moment: 0.19 μB (0.22).", "Magnetism: undecided, since the lowest states are too close to rank with confidence. One has no moments, and the results here are for another, which is ferromagnetic, with a net moment of 0.38 μB per formula unit (μ₀M = 0.075 T). The moments within atomic spheres, whose radii are about 0.4 of each atom's shortest bond and so grow with it, are Ru 0.19 μB. DFT often gives a metal weak moments that the real one lacks, so these may not be real.", "This is the lowest state found from seven collinear starts. On the structure relaxed from parallel spins, rougher runs with fewer k-points give the states these energies in meV per Ru: parallel, 0; no moments, +6.9. With each relaxed and with the full k-points, the best other state lies 1.2 meV per Ru higher."], "run_times": {"this_calculation": ["The learned potential PET-OMat, finite-difference Hessian to precondition DFT's relaxation, 5 runs (4 atoms): 9 to 12 s each on 4 vCPUs (AMD EPYC), summing to 54 s."]}}], "notes_on_the_results": {"notes": ["The magnetic order is undecided, since the lowest states are too close to rank with confidence. DFT often gives a metal weak moments that the real one lacks, so this one's may not be real."]}, "run_times": {"relaxation_and_ground_state": ["The learned potential PET-MAD, first guess at the structure, which DFT may not use (4 atoms): 15 s on 4 vCPUs (AMD EPYC).", "Our DFT code, r²SCAN single point, 8 runs: from 5 s (4 atoms, 8×8×8 k-mesh, light settings) to 10 s (8 atoms, 256 k-points, spin-polarised, light settings) on 4 vCPUs (AMD EPYC), summing to 58 s.", "Our DFT code, r²SCAN relaxation, 2 runs (4 atoms): 11 s (15×15×15 k-mesh, 4 steps) and 12 s (9×9×9 k-mesh, spin-polarised, 5 steps) on 4 vCPUs.", "Our DFT code, r²SCAN relaxation (4 atoms, 15×15×15 k-mesh, spin-polarised, 4 steps): 9 s on 16 vCPUs (AMD EPYC).", "Our DFT code, r²SCAN single point with band energies (4 atoms, 15×15×15 k-mesh, bands at 132 k-points, spin-polarised): 15 s on 4 vCPUs (AMD EPYC).", "Our DFT code, r²SCAN single point with density of states (4 atoms, 13×13×13 k-mesh, spin-polarised): 15 s on 4 vCPUs (Intel Xeon).", "Our DFT code, r²SCAN+SOC single point with density of states (4 atoms, 13×13×13 k-mesh): 21 s on 16 vCPUs (AMD EPYC).", "Together these used 16 vCPU-minutes."]}}